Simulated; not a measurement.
{"formula": "TlS", "space_group": "I4/mcm", "property": "relaxed structure and ground state", "method": {"name": "PBE+D3", "program": "dft", "in_general": "The crystal is relaxed with density functional theory in a plane-wave PAW code, using PBE+D3, with spin. That is PBE, a GGA functional, with the D3(BJ) correction for dispersion forces. DFT starts from a learned potential's guess (PET-MAD or PET-OMat) where that lies near the starting structure, and from the starting structure too where the guess goes far. A few collinear magnetic orders are tried wherever a moment survives, and the relaxation keeps the starting symmetry unless such an order lowers it. All this is at 0 K, for perfectly ordered crystals, without zero-point energy, spin–orbit coupling or a Hubbard U.", "caveats": ["Spin–orbit coupling, which is left out, may narrow or close this gap. In our tests on 202 insulators with thallium, pooled over methods from PBE and r²SCAN to hybrids and G₀W₀, it took 0.15 eV off the gap in the median, and up to 1.0."]}, "structure": {"cell": {"a": 7.771, "c": 6.876}, "sites": [["Tl", "4a", 0, 0, 0.25], ["Tl", "4b", 0, 0.5, 0.25], ["S", "8h", 0.1756, 0.6756, 0]], "relaxed_in": "PBE+D3", "starting_structure": "a measured one from the Crystallography Open Database", "before_relaxation": {"space_group": "I4/mcm", "cell": {"a": 7.786, "c": 6.8}, "sites": [["Tl", "4a", 0, 0, 0.25], ["Tl", "4b", 0, 0.5, 0.25], ["S", "8h", 0.179, 0.679, 0]]}}, "values": {"volume_Å3_per_atom": 25.95, "density_g_per_cm3": 7.56, "formation_energy_eV_per_atom": -0.248, "band_gap_eV": 0.35, "least_direct_gap_eV": 0.89, "magnetic_order": "none"}, "measured": ["Measured at an unlisted temperature: a = 7.786 Å and c = 6.800 Å (Hahn and Klingler, Zeitschrift für anorganische und allgemeine Chemie 260, 110, 1949; COD 1538054). The relaxed volume is 0.7% larger. In the measured cell, the relaxed fractional coordinates put every atom within 0.04 Å of its measured place."], "notes_on_the_results": {"notes": ["Relaxed TlS: space group I4/mcm, 8 atoms in the primitive cell, 25.95 Å³ per atom, 7.56 g/cm³", "Neighbours: Tl1 has 8 S at 3.34 Å and 2 Tl at 3.44 Å. Tl2 has 4 S at 2.58 Å [TlS₄ tetrahedron, angles 97 to 116°]. S has 6 Tl (2 at 2.58 and 4 at 3.34 Å, the nearest two 83° apart).", "Formation energy: −0.248 eV per atom, from hcp Tl (space group P6_3/mmc) and orthorhombic S₈ (space group Fddd).", "Magnetism: no moments survive from a start with parallel spins.", "Band gap (PBE+D3): 0.35 eV, indirect, from the zone-boundary point k = (1, 0, 0) to a point near k = (0.5, 0.5, 0.26). The least direct gap is 0.89 eV, at a point near k = (1, 0, 0.07). Spin–orbit coupling, which is left out, may narrow or close this gap. In our tests on 202 insulators with thallium, pooled over methods from PBE and r²SCAN to hybrids and G₀W₀, it took 0.15 eV off the gap in the median, and up to 1.0. Here k is in the reciprocal axes of the conventional cell."]}, "run_times": {"this_calculation": ["PBE+D3 single point (8 atoms, 45 k-points, spin-polarised): 12 s on 4 vCPUs (Intel Xeon).", "PBE+D3 relaxation, 2 runs (8 atoms): 8 s (192 k-points, 2 steps) and 29 s (5×5×5 k-mesh, 5 steps) on 4 vCPUs (Intel Xeon).", "PBE+D3 single point with band energies, 3 runs (8 atoms, 5×5×5 k-mesh): from 8 s (bands at 12 k-points) to 12 s (bands at 67 k-points) on 4 vCPUs (Intel Xeon), summing to 29 s.", "s-dftd3, D3 dispersion energies at several volumes (8 atoms): 1 s on 4 vCPUs (AMD EPYC).", "Together these used 5.3 vCPU-minutes."]}}